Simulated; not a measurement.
{"formula": "SrAuBi3", "space_group": "Pmn2_1", "property": "plasma frequency and Fermi velocity", "method": {"name": "r²SCAN+rVV10", "program": "The DFT code and BoltzTraP2 26.3.1", "known_error": "In our tests on 28 metals, its plasma frequencies missed the measured ones by 13% in the median and were mostly too high, most of all in the magnets Fe and FeSn, at 1.7 and 2.6 times the measured."}, "notes": ["BoltzTraP2 interpolated the bands from 791 irreducible k-points. The sums over the Fermi surface are at 300 K, without spin–orbit coupling. The plasma frequency is Drude's, unscreened. All electrons are taken to have one mean free path λ, which isn't calculated. Correlations that make electrons heavier are left out."], "structure": {"cell": {"a": 6.69, "b": 7.032, "c": 6.657}, "sites": [["Sr", "2a", 0, 0.2485, 0], ["Au", "2a", 0, 0.889, 0.3442], ["Bi", "2a", 0, 0.5929, 0.6334], ["Bi", "4b", 0.2475, 0.2062, 0.495]], "relaxed_in": "r²SCAN+rVV10", "starting_structure": "a calculated one from the Alexandria database"}, "values": {"plasma_frequency_eV": 3.35, "rms_fermi_velocity_1e5_m_per_s": 6.31, "resistivity_times_mean_free_path_1e-16_ohm_m2": 31.7, "lowest_plasma_frequency_eV": 2.91, "highest_plasma_frequency_eV": 3.6, "resistivity_times_mean_free_path_along_best_axis_1e-16_ohm_m2": 29.4, "resistivity_times_mean_free_path_along_worst_axis_1e-16_ohm_m2": 33.7}, "ground_state": {"method": "r²SCAN+rVV10", "program": "dft", "energy_above_hull_meV_per_atom": 120, "magnetic_order": "none"}, "notes_on_the_results": {"notes": ["The plasma frequency is 3.60 eV along c, 3.49 along b and 2.91 along a, with a root mean square of 3.35. On their own k-mesh, these sums have 0.34 states per eV and atom at the Fermi level.", "The resistivity times λ is 29.4 × 10⁻¹⁶ Ω m² along c, 32.2 along b and 33.7 along a, with a harmonic mean of 31.7."]}, "run_times": {"this_property": ["r²SCAN+rVV10 single point with band energies, 7 runs (10 atoms, 150 k-points): from 14 s (bands at 54 k-points) to 57 s (bands at 128 k-points) on 16 vCPUs, summing to 4.5 min.", "BoltzTraP2, band interpolation and Boltzmann transport, 4 runs (10 atoms, 6 bands): from 6 s (54 irreducible k-points) to 9 s (791 irreducible k-points) on 4 vCPUs (AMD EPYC), summing to 29 s.", "Together these used 74 vCPU-minutes."]}}